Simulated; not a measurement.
{"formula": "PbBiNpO6", "space_group": "P4_2nm", "property": "refractive index and optical absorption", "method": {"name": "r²SCAN by independent particles, moved to HSE06's gap, without excitons, local fields, phonons or spin–orbit coupling", "program": "dft", "known_error": "In our tests on 54 crystals with direct gaps over 1.2 eV, it missed the refractive index measured below the gap by 3% on average, while Abbe numbers were about a quarter too high, and absorption near the edge was often only half the measured."}, "notes": ["The onsets share the error of HSE06's gap. In our three tests on gaps that end in an empty f level, HSE06 without spin–orbit coupling lay 0 to 1.1 eV above the measured optical gap.", "The remaining notes are on the crystal's structure and ground state.", "Where empty 5f levels set the gap, that in r²SCAN can be far narrower than a hybrid functional's, and we haven't tested it against measurement.", "With spin–orbit coupling a gap in r²SCAN is usually too narrow, so it needn't be nearer the real one than the gap without."], "caution": "Some of these results are doubtful; see the notes after them.", "values": {"refractive_index_at_long_wavelengths": 2.25, "electronic_permittivity": 5.06, "refractive_index_at_589_nm": 2.38, "refractive_index_at_589_nm_by_polarisation": {"across c": 2.35, "along c": 2.44}, "birefringence_at_long_wavelengths": 0.096, "birefringence_at_589_nm": 0.088, "abbe_number": null, "onset_of_direct_absorption_at_1_per_μm_eV": 3.04, "onset_above_band_gap_eV": 0.89, "onset_of_direct_absorption_at_10_per_μm_eV": 3.25, "direct_absorption_at_589_nm_per_μm": 0, "efficiency_of_an_ideal_solar_cell_0.5_μm_thick_by_direct_absorption_percent": 5.0}, "structure": {"cell": {"a": 5.206, "c": 11.503}, "sites": [["Pb", "2a", 0, 0, 0], ["Bi", "2a", 0, 0, 0.2941], ["Np", "2a", 0, 0, 0.6566], ["O", "4c", 0.1741, 0.1741, 0.5346], ["O", "4c", 0.1819, 0.1819, 0.7791], ["O", "4c", 0.1933, 0.1933, 0.1605]], "relaxed_in": "r²SCAN", "starting_structure": "a calculated one from the Alexandria database"}, "ground_state": {"method": "r²SCAN", "program": "dft", "energy_above_hull_meV_per_atom": 85, "magnetic_order": "none"}, "notes_on_the_results": {"notes": ["Every transition is moved up by 1.44 eV, which makes the least direct gap 2.15 eV, as in HSE06. That is also its band gap.", "The transition across r²SCAN's least direct gap, at A, is forbidden or nearly so: its Kane energy 2|p|²/m is under 0.01 eV. No transition at that point up to 3.0 eV higher has a mean Kane energy of 1 eV.", "Direct absorption that is under 1 per μm, but can still matter in a thick piece, begins at the least direct gap of 2.15 eV.", "The polarisations' onsets lie close together: their spread, from where one reaches 1 per μm to where all do, is 0.01 eV.", "Up to 9 eV, the mean ε₂, smoothed by 0.1 eV, has peaks of 4.5 at 3.5 eV, 3.0 at 4.3 eV and 6.7 at 6.6 eV.", "The mean index rises by 0.1309 from 656 to 486 nm, for an Abbe number of 10.6, which doesn't count, since the crystal absorbs at or near those wavelengths.", "Sunlight (AM1.5G) offers 11.5 mA/cm² above the band gap of 2.15 eV, of which a film 500 nm thick on a mirror, with no reflection at its front, absorbs 3.0. With only the radiative loss of a perfect absorber with that gap, a film's efficiency would be 5.0%. That is as uncertain as the absorption near the edge.", "The shift exceeds the gap that it corrects, so the strength of the absorption near the edge is uncertain. Local fields would lower the index and the absorption most for light polarised perpendicular to its layers. In our tests on four layered semiconductors, that index less the one within the layers was 0.2 to 0.6 too high, so a large birefringence may be half the real one, and a small one many times too small or of the wrong sign. With an empty 5f shell, the real absorption can begin far under HSE06's gap. UO₃'s begins about 1 eV under it (Wei et al., Chem. Sci. 16, 6744, 2025), and uranyl salts absorb from 2.5 eV (Skrodzki et al., Sci. Rep. 8, 11629, 2018), though our HSE06 gives UO₂F₂ a gap of 5.0 eV. If p, d or f levels of Pb, Bi and Np form a band edge, spin–orbit coupling mixes them, which can brighten a weak or forbidden transition, though not one that parity forbids. r²SCAN misplaces the f levels of Np, so the transitions from or to them are unreliable.", "Spin–orbit coupling, which is left out, narrows the least direct gap by 0.12 eV, and may move the onsets by as much. The absorption at 589 nm could then be much stronger."]}, "run_times": {"this_property": ["HSE06 single point with band energies (18 atoms, 75 k-points, bands at 6 k-points): 2.2 min on 16 vCPUs (AMD EPYC).", "r²SCAN single point with independent-particle optics, 2 runs (18 atoms, 100 k-points): 78 s (1 k-point for the optics, 49 empty bands) and 16 min (87 empty bands, k·p interpolation between the k-points) on 4 vCPUs (Intel Xeon).", "Together these used 1.8 vCPU-hours."]}}